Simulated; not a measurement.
{"formula": "Tl2ThU3O12", "space_group": "R-3m", "property": "spin–orbit splittings at the band edges", "method": {"name": "r²SCAN with spin–orbit coupling", "program": "dft", "known_error": "In our tests on 11 semiconductors with no atom heavier than tellurium, r²SCAN's split-off energies were typically 5% under the measured ones (in Carrier and Wei, arXiv:cond-mat/0403409), while its gaps are usually too narrow, and its spin splittings have had only one test against measurement (Sakano et al., arXiv:1205.3005)."}, "notes": ["The bands, and so the gap, were made self-consistent with spin–orbit coupling, with no atom moved.", "The crystal has an inversion, which with time reversal keeps every level twofold, so no band's spins are split.", "Coordinates of k are in the reciprocal axes of the conventional cell.", "The remaining notes are on the crystal's structure and ground state.", "Where empty 5f levels set the gap, that in r²SCAN can be far narrower than a hybrid functional's, and we haven't tested it against measurement.", "With spin–orbit coupling a gap in r²SCAN is usually too narrow, so it needn't be nearer the real one than the gap without."], "values": {"r²SCAN_gap_without_the_coupling_eV": 2.18, "r²SCAN_gap_with_the_coupling_eV": 1.75, "valence_top_at": "zone-boundary point k = (0.5, 0, 0.5)", "conduction_bottom_at": "zone-boundary point k = (0, 0, 1.5)", "valence_spin_splitting_meV": 0, "valence_spin_splitting_coefficient_α_eV_Å": 0, "conduction_spin_splitting_meV": 0, "conduction_spin_splitting_coefficient_α_eV_Å": 0}, "structure": {"cell": {"a": 8.077, "c": 19.759}, "sites": [["Tl", "6c", 0, 0, 0.3132], ["Th", "3a", 0, 0, 0], ["U", "9d", 0.5, 0, 0.5], ["O", "18h", 0.1182, 0.8818, 0.187], ["O", "18h", 0.1353, 0.8647, 0.9327]], "relaxed_in": "r²SCAN", "starting_structure": "a calculated one from the Alexandria database"}, "ground_state": {"method": "r²SCAN", "program": "dft", "energy_above_hull_meV_per_atom": 77, "magnetic_order": "none"}, "notes_on_the_results": {"notes": ["Without the coupling, the conduction edge at the zone-boundary point k = (0, 0, 1.5) has three levels within 164 meV. With it, the second pair of levels there lies 247 meV higher than the first, and the third 320 meV higher. The closest fit to one threefold level has a split-off energy of 240 meV. That doesn't count as a value, since they may be unrelated f levels of Th or U.", "Without the coupling, the valence edge isn't a threefold level that lies clear of the other bands, so it gets no split-off energy."]}, "run_times": {"this_property": ["r²SCAN+SOC single point with band energies (18 atoms, 3×3×3 k-mesh, with a search for the band edges over many further k-points): 18 s on 16 vCPUs (Intel Xeon)."]}}